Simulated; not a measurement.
{"formula": "Cu(H2PO2)2", "space_group": "P2_1/c", "property": "effective masses", "method": {"name": "r²SCAN+rVV10 without spin–orbit coupling or phonons, as the bare bands' conductivity masses, averaged over each edge's carriers at 300 K", "program": "The DFT code and BoltzTraP2 26.3.1"}, "notes": ["The layers lie in the bc plane.", "A carrier's mass is the harmonic mean over directions.", "The distance to the next band is the least at one k-point, among the states within 0.1 eV of the edge.", "A density-of-states mass is that of one band with both spins which would hold as many carriers.", "The moments are held in their order, which a real crystal may have lost at 300 K. Another order, even of nearly the same energy, can halve or double a heavy mass.", "Coordinates of k are in the reciprocal axes of the conventional cell.", "The remaining notes are on the crystal's structure and ground state.", "r²SCAN binds monovalent Cu in oxides too weakly against divalent Cu and the metal, by about 0.1 eV for each Cu atom in our test against measurement. So it makes Cu₂O unstable against CuO and Cu, though the real one is stable.", "Without a U, the gap in r²SCAN+rVV10 of a compound with moments on an open d shell can be several times too narrow.", "r²SCAN+rVV10 can choose the wrong magnetic order, or give one to a crystal that really has none."], "caution": "Some of these results are doubtful; see the notes after them.", "values": {"electron_mass_mₑ": 9.1, "electron_masses_by_direction_mₑ": {"at 13° from the normal to the bc plane": 7.0, "at 13° from c": 8.5, "along b": 15}, "electron_mass_within_layers_mₑ": 11, "electron_density_of_states_mass_mₑ": 9.6, "effective_density_of_conduction_states_at_300_K_per_cm3": 7.5e+20, "conduction_bottom_at": "near k = (0.39, 0.13, 0.24)", "distance_to_the_next_conduction_band_of_its_spin_eV": 0.0, "distance_to_the_conduction_bottom_of_the_other_spin_eV": 3.43, "hole_mass_mₑ": 7.0, "hole_masses_by_direction_mₑ": {"along b": 4.3, "at 2° from c": 5.9, "at 2° from the normal to the bc plane": 33}, "hole_mass_within_layers_mₑ": 5.0, "hole_density_of_states_mass_mₑ": 9.8, "effective_density_of_valence_states_at_300_K_per_cm3": 7.7e+20, "valence_top_at": "near k = (0, 0.31, 0)", "distance_to_the_next_valence_band_of_its_spin_eV": 0.0, "distance_to_the_valence_top_of_the_other_spin_eV": 0.03}, "structure": {"cell": {"a": 7.049, "b": 5.26, "c": 6.147, "beta": 98.06}, "sites": [["Cu", "2a", 0, 0, 0], ["H", "4e", 0.3037, 0.083, 0.4605], ["H", "4e", 0.4357, 0.5196, 0.2988], ["P", "4e", 0.2655, 0.5442, 0.1506], ["O", "4e", 0.1023, 0.1024, 0.7317], ["O", "4e", 0.238, 0.6736, 0.6033]], "relaxed_in": "r²SCAN+rVV10", "starting_structure": "a measured one from the Crystallography Open Database"}, "ground_state": {"method": "r²SCAN+rVV10", "program": "dft", "energy_above_hull_meV_per_atom": 176, "magnetic_order": "ferromagnetic", "kind_of_order_is_decided_in_this_method": false}, "notes_on_the_results": {"notes": ["HSE06 puts the conduction bottom near k = (0.33, 0, 0.33), so the electrons' masses may differ from these.", "HSE06 puts the valence top at zone-boundary point k = (0, 0.5, 0.5), so the holes' masses may differ from these.", "The gap of these bands, 1.83 eV, is well under HSE06's, 4.21, but HSE06 can overstate the gaps of such compounds, so either may be the nearer.", "The remaining notes are on the crystal's structure and ground state.", "The magnetic order is undecided, since the lowest states are too close to rank with confidence."], "on_the_method": {"known_error": "We have no test on magnets or on bands as narrow as its electrons' and holes', whose masses depend strongly on the functional, and whose real carriers often hop as small polarons."}}, "run_times": {"this_property": ["r²SCAN+rVV10 single point with band energies, 7 runs (22 atoms, 200 k-points, spin-polarised): from 14 s (bands at 2 k-points) to 29 s (bands at 320 k-points) on 16 vCPUs (AMD EPYC), summing to 2.6 min.", "BoltzTraP2, band interpolation and Boltzmann transport (22 atoms, 7 bands, 608 irreducible k-points): 29 s on 4 vCPUs (AMD EPYC).", "Together these used 44 vCPU-minutes."]}}